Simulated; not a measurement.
{"formula": "Y3Ir4Ge13", "space_group": "Pm-3n", "property": "electric field gradients and quadrupole couplings", "method": {"name": "r²SCAN", "program": "dft", "known_error": "These runs use's own PAW data, which differ from the ground state's."}, "notes": ["The gradients are for atoms at rest. Vzz is the tensor's principal value of largest size. A coupling is the size of eQVzz/h, for the isotope's tabulated quadrupole moment Q (Stone, IAEA, INDC(NDS)-0833, 2021). A site's number counts its element's sites in the structure's order.", "Spin–orbit coupling is left out, which can move the gradients at and beside Ir. In our tests it moved some heavy elements' by next to nothing, and Bi's in Bi₂Se₃ by over half."], "values": {"sites": {"Y": {"Vzz_1e21_V_per_m2": 7.04, "asymmetry": 0.0}, "Ir": {"Vzz_1e21_V_per_m2": 5.92, "asymmetry": 0.0, "Vzz_axis": "along ⟨111⟩", "isotope": "191Ir", "quadrupole_coupling_size_MHz": 117, "highest_NQR_line_MHz": 58.4}, "Ge1": {"Vzz_1e21_V_per_m2": 0.0}, "Ge2": {"Vzz_1e21_V_per_m2": 14.7, "asymmetry": 0.67, "isotope": "73Ge", "quadrupole_coupling_size_MHz": 69.6, "highest_NQR_line_MHz": 11.2}}}, "structure": {"cell": {"a": 8.987}, "sites": [["Y", "6c", 0.25, 0, 0.5], ["Ir", "8e", 0.25, 0.25, 0.25], ["Ge", "2a", 0, 0, 0], ["Ge", "24k", 0, 0.1443, 0.3053]], "relaxed_in": "r²SCAN", "starting_structure": "a calculated one from the Materials Project"}, "ground_state": {"method": "r²SCAN", "program": "dft", "energy_above_hull_meV_per_atom": 56, "magnetic_order": "none"}, "notes_on_the_results": {"notes": ["Among the atoms of Ir, Vzz lies along 4 different directions.", "By Löwdin's projections in the DFT code, Ir's d orbitals hold 8.06 electrons, and dxy + dx²−y² − (dxz + dyz)/2 − dz² is +0.10, with z along the axis of Vzz. These counts move charge from anions to cations, so they compare only between sites with like neighbours, and to about 0.03 electron. A positive imbalance makes Vzz more positive, but uneven p orbitals, which aren't counted, often outweigh it.", "The gradient at Ir is less sure than the known error says.", "At Y and Ge2, a coarser mesh of k-points may change the gradient by up to a quarter, or by 0.04 × 10²¹ V/m² where it is small."]}, "run_times": {"this_property": ["r²SCAN single point with electric field gradients (40 atoms, 128 k-points): 2.4 min on 4 vCPUs (Intel Xeon).", "r²SCAN single point with electric field gradients on a coarser k-mesh as a check (40 atoms, 5×5×5 k-mesh): 2.1 min on 4 vCPUs (Intel Xeon).", "r²SCAN single point (40 atoms, 128 k-points): 43 s on 16 vCPUs (AMD EPYC).", "Together these used 29 vCPU-minutes."]}}